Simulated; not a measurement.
{"reaction": "[Fe(H₂O)₆]³⁺ + e⁻ ⇌ [Fe(H₂O)₆]²⁺", "what": "Reduction of Fe(III) with only water's ligands, at a net charge of +3, to Fe(II), with no proton", "about": "An equilibrium in water at 25 °C and infinite dilution, of the sort that decides what wet etches, cleans and polishes dissolve and keep in solution. A complex here has one central atom, and is given in its lowest form found, with whatever number of bound waters that has. Ions and ligands are crossed to fill series, so many of these species would really precipitate, polymerise or react further, or form too slowly to be seen, and none of that is considered.", "series": ["Reduction of M(III) with only water's ligands, at a net charge of +3, to M(II), with no proton", "Reduction of Fe(III) with only water's ligands, at a net charge of q, to Fe(II), with no proton"], "method": {"solvent": "There are two models of the water, both inside a continuum. The fuller one gives each solute 12 explicit outer waters, beyond any that are bound to its centre. The other has no outer waters. The continuum has no hydrogen bonds, and hydrates small or highly charged ions too weakly, so without outer waters a reaction that neutralises charge is often too favourable by many powers of ten.", "structures": "The learned potential OrbMol-v2, with a cheap continuum and corrections from DFT, searched the number of bound waters, the donors, the protons' places, the shape and the conformation. The lowest forms were then relaxed in B3LYP-D4 by PySCF, in C-PCM water with SMD's radii, with def2-SVP on H to F, def2-TZVP on heavier atoms (less the main groups' f functions), and diffuse functions on N, chalcogens and halogens. They were ranked by their free energy in ωB97M-V, the main method, less 8 kJ/mol for each bound water, which is our estimate of its gain from outer waters. The lowest was given outer waters, as were any close second and any likely form with one or two more bound waters, which may last only among outer ones. The lowest of those was then taken, by that method and the potential's vibrations, or by DFT's own where those were in doubt. It's used in every method. The model with no outer waters uses the form from which that cluster was begun, which needn't be its own lowest. Except under its clusters, a species is described below as it is with no outer waters.", "outer_waters": "The learned potential searched about 250 arrangements of the outer waters on that form, and B3LYP-D4 relaxed the whole of the likeliest cluster in which the solute keeps its protons and ligands. Its vibrations are from one-sided differences of DFT's forces, less the potential's estimate of their anharmonic error. A solute X has the chemical potential of X(H₂O)₁₂, less that of (H₂O)₁₂ at a twelfth of the liquid's concentration. One minimum so stands for the liquid's many arrangements. Bound waters may come off as it relaxes, which leaves more than 12 outer ones, and those further ones are subtracted at water's own chemical potential. The solute's conformation isn't searched again among the waters, so it may keep an inner hydrogen bond that they would really open. A free ligand, or an ion with only water's ligands, usually has the mean of two or three independent searches. Any CCSD(T) value with outer waters is ωB97M-V's, plus what CCSD(T) changes in the reaction without them, in which each proton is for this counted as H₃O⁺ less H₂O. There is none if a species has another form among the waters.", "free_energies": "All methods share the terms for nuclear motion: a rigid rotor with B3LYP-D4's unscaled harmonic vibrations, from differences of its forces, with Grimme's free-rotor entropy for modes under about 100 cm⁻¹. Small imaginary wavenumbers, which waters' nearly free turns often give, count as real. The terms include the spin's multiplicity and the symmetry number, which for a complex and its clusters is that of its donors on the nearest ideal polyhedron, halved if it's chiral and its ligand isn't. A linear complex has the whole molecule's, if that is larger. Other forms, conformers and orbital degeneracy aren't counted. Solutes are at 1 mol/L, and water is the pure liquid.", "energies": "Final energies are single points by PySCF, in the def2-TZVPD basis with density fitting, in SMD's continuum of water at 25 °C, with SMD18's radii for Br and I and at least 2 Å for each metal. Elements past Kr have def2's scalar-relativistic core potentials, and there is no other relativity, no spin–orbit coupling and no counterpoise correction. The second continuum is C-PCM, with 1.2 times the van der Waals radii (1.32 Å for H, and at least 2.4 Å for metals) and no surface tensions. The values in a vacuum are on the same structures. There most ions with two or more negative charges don't bind their last electrons, which only the basis holds in. Open shells are unrestricted. Several fillings of the centre's open shell were tried where its levels lie close.", "water": "With outer waters, a water molecule's chemical potential is the step from (H₂O)₁₂ to (H₂O)₁₃, by the means of about 16 searches of each. Without them, it's that of one molecule in the continuum, at 55.34 mol/L.", "protons": "With outer waters, the proton's chemical potential is calculated, as the step from (H₂O)₁₂ to H⁺(H₂O)₁₂. Without them it isn't calculated: its hydration free energy is −1112.5 kJ/mol, which Tissandier and colleagues derived from measurements (as given by Kelly, Cramer and Truhlar, J. Phys. Chem. B 111, 408).", "electrons": "The electron is at the standard hydrogen electrode, with H₂ gas at 1 bar calculated in the same method.", "properties": "Charges, spins and Wiberg's bond orders are of ωB97M-V's orbitals in SMD, in intrinsic atomic orbitals that are built on the free atoms' Hartree–Fock orbitals. The frontier levels are that calculation's too, where the lowest empty one is often a diffuse state, and the dipole is about the centre of mass.", "tests": "Of 464 species that were searched again with twice the starts, 13 came out over 14 kJ/mol lower with outer waters, which is 2.5 powers of ten in a constant, and 13 as much higher. The largest fall was 25 kJ/mol. Of 925 searches of outer waters on ions that had several, 1 ended over 25 kJ/mol above their middle one, or the lower of two. Such a stray is left out, but wouldn't be noticed in a complex with a ligand, which nearly always has only one. In 189 reactions with no outer waters, ωB97M-V/def2-QZVPPD was 2.9 kJ/mol from the main method on average (4.2% of their free energies' mean size). In 189 reactions with no outer waters, ωB97M-V by Psi4 was 0.9 kJ/mol from the main method on average (1.3% of their free energies' mean size).", "runs": "The runs below include those on rival forms, whose warnings needn't apply to the forms that are used."}, "results": [{"model": "with 12 outer waters", "equation": "[Fe(H₂O)₆]³⁺ + e⁻ ⇌ [Fe(H₂O)₆]²⁺", "known_error": "Against 76 potentials that were measured, or follow from measured constants, ωB97M-V's values with 12 outer waters were 0.20 V off on average (34% of their mean size), with a mean error of +0.12. The other methods' average misses were: PBE0-D3(BJ) 0.19, r²SCAN-D4 0.31, CCSD(T) 0.08 (on 12). Between like-charged cases that differ only in the ion or the ligand, the 104 changes were off by 35% of their measured mean size, and 96% of the 83 of 0.2 V or more had the right sign. Within one oxidation state, the 46 changes were off by 14% of their measured mean size, and 100% of the 35 of 0.2 V or more had the right sign. The check of ωB97M-V, whose marks were 0.3 V, 50% and 85%, was passed. For the 11 with this case's charges, the mean error was +0.10, with a standard deviation of 0.11. For the 5 with this ion, the mean error was +0.23, with a standard deviation of 0.18. For the 47 with only water's ligands, the mean error was +0.14, with a standard deviation of 0.27.", "scatter": "Independent searches of one solute's outer waters scatter by about 6 kJ/mol, which here is a standard deviation of about 0.05 in the value.", "standard potential against the hydrogen electrode, in V": {"ωB97M-V": 1.03, "PBE0-D3(BJ)": 0.91, "r²SCAN-D4": 0.36}, "agreement": "The 3 methods agree in sign, and span 0.67, or 65% of ωB97M-V's value. They share the structures and the model of the water, whose errors aren't in that spread."}, {"model": "with no outer waters", "equation": "[Fe(H₂O)₆]³⁺ + e⁻ ⇌ [Fe(H₂O)₆]²⁺", "known_error": "Against 76 potentials that were measured, or follow from measured constants, ωB97M-V's values with no outer waters were 0.47 V off on average (83% of their mean size), with a mean error of +0.43. The other methods' average misses were: PBE0-D3(BJ) 0.36, r²SCAN-D4 0.27, LC-ωPBE-D3(BJ) 0.44, CCSD(T) 0.29 (on 12). Between like-charged cases that differ only in the ion or the ligand, the 104 changes were off by 29% of their measured mean size, and 99% of the 83 of 0.2 V or more had the right sign. Within one oxidation state, the 46 changes were off by 18% of their measured mean size, and 100% of the 35 of 0.2 V or more had the right sign. The check of ωB97M-V, whose marks were 0.3 V, 50% and 85%, was missed. For the 11 with this case's charges, the mean error was +0.71, with a standard deviation of 0.29. For the 5 with this ion, the mean error was +0.36, with a standard deviation of 0.45. For the 47 with only water's ligands, the mean error was +0.43, with a standard deviation of 0.37.", "standard potential against the hydrogen electrode, in V": {"ωB97M-V": 1.97, "PBE0-D3(BJ)": 1.67, "r²SCAN-D4": 1.2, "LC-ωPBE-D3(BJ)": 1.95}, "agreement": "The 4 methods agree in sign, and span 0.77, or 39% of ωB97M-V's value. They share the structures and the model of the water, whose errors aren't in that spread.", "in_another_continuum": {"ωB97M-V in C-PCM": 2.55}}], "free_energy's_parts_kJ_per_mol, with H₂ as the reductant": {"ωB97M-V energy in a vacuum": -91.0, "ωB97M-V SMD solvation": 1045.9, "the protons' cited hydration": -1112.5, "B3LYP-D4 nuclear motion, with spin and symmetry": -32.1, "total with no outer waters": -189.7, "ωB97M-V change to the model with outer waters": 90.1, "total with 12 outer waters": -99.6}, "species": [{"species": "[Fe(H₂O)₆]³⁺", "spin": "sextet", "spins_tried": ["sextet"], "ωB97M-V_⟨S²⟩": 8.754, "coordination_number": 6, "shape": "octahedral", "bonds_to_the_centre": [{"donor": "H₂O", "B3LYP-D4_lengths_Å": [2.031, 2.032, 2.033, 2.034, 2.035, 2.036], "ωB97M-V_bond_orders": [0.27, 0.26, 0.27, 0.27, 0.27, 0.27]}], "ωB97M-V_charges_e": {"Fe": 2.03, "H₂O, on average": 0.16}, "ωB97M-V_spin_on_the_centre": 4.42, "most_positive_proton": {"on": "O", "ωB97M-V_charge_e": 0.46, "B3LYP-D4_bond_length_Å": 0.974}, "ωB97M-V_levels_eV": {"highest filled": -12.939, "lowest empty": -2.692}, "ωB97M-V_dipole_D": 3.85, "ωB97M-V_SMD_solvation_energy_kJ_per_mol": -1959.8, "B3LYP-D4_zero_point_energy_kJ_per_mol": 389.2, "symmetry_number": 24, "searched": {"relaxations by the learned potential": 264, "constitutions ranked by DFT": 7, "forms that DFT began to relax": 4}, "B3LYP-D4_harmonic_wavenumbers_cm⁻¹": "99 102 105 123 136 149 157 159 164 168 172 178 186 191 211 300 307 320 325 337 349 390 395 439 441 444 450 649 650 653 658 661 663 1558 1560 1560 1565 1568 1572 3701 3703 3704 3704 3705 3715 3782 3786 3786 3787 3788 3788", "B3LYP-D4_atoms_Å": "Fe 0.000 0.000 0.000; O -1.369 0.206 -1.488; O -0.934 -1.699 0.617; O 0.932 1.696 -0.630; O -1.210 1.099 1.208; O 1.354 -0.194 1.501; O 1.200 -1.119 -1.202; H -1.094 0.092 -2.416; H -2.002 0.945 -1.456; H -1.535 -2.154 0.000; H -0.422 -2.381 1.087; H 0.772 2.013 -1.538; H 1.877 1.827 -0.434; H -0.924 1.987 1.486; H -1.636 0.670 1.972; H 1.357 0.447 2.234; H 2.281 -0.406 1.288; H 0.897 -1.999 -1.489; H 1.640 -0.695 -1.961", "its_clusters_with_outer_waters": [{"hydrogen_bonds_given_to_the_outer_waters": 12, "hydrogen_bonds_taken_from_them": 2, "ωB97M-V_charge_on_them_e": 1.03, "B3LYP-D4_bonds_to_the_centre_Å": {"H₂O": [2.023, 2.024, 2.038, 2.044, 2.055, 2.057]}, "ωB97M-V_chemical_potential_less_that_with_no_outer_waters_kJ_per_mol": -102.1}, {"hydrogen_bonds_given_to_the_outer_waters": 12, "hydrogen_bonds_taken_from_them": 1, "ωB97M-V_charge_on_them_e": 1.04, "B3LYP-D4_bonds_to_the_centre_Å": {"H₂O": [2.01, 2.022, 2.025, 2.03, 2.066, 2.083]}, "ωB97M-V_chemical_potential_less_that_with_no_outer_waters_kJ_per_mol": -101.3}, {"hydrogen_bonds_given_to_the_outer_waters": 12, "hydrogen_bonds_taken_from_them": 1, "ωB97M-V_charge_on_them_e": 1.06, "B3LYP-D4_bonds_to_the_centre_Å": {"H₂O": [2.021, 2.022, 2.025, 2.046, 2.066, 2.074]}, "ωB97M-V_chemical_potential_less_that_with_no_outer_waters_kJ_per_mol": -102.6}], "the_first_cluster's_B3LYP-D4_atoms_Å": "Fe 0.000 0.000 0.000; O -1.392 0.313 -1.455; O -1.085 -1.577 0.656; O 1.018 1.687 -0.594; O -1.067 1.141 1.317; O 1.447 -0.320 1.424; O 1.042 -1.203 -1.249; H -1.001 0.367 -2.371; H -1.913 1.163 -1.335; H -1.661 -2.156 0.088; H -0.787 -2.053 1.470; H 0.621 2.233 -1.333; H 1.994 1.585 -0.789; H -0.663 2.024 1.513; H -1.277 0.704 2.200; H 1.576 0.405 2.116; H 2.350 -0.556 1.081; H 0.573 -2.014 -1.623; H 1.551 -0.792 -2.002; O 3.918 -0.855 0.483; H 4.002 -1.696 0.005; H 4.615 -0.873 1.158; O -0.206 0.727 -3.834; H -0.541 0.434 -4.694; H 0.735 0.436 -3.779; O -0.120 3.112 -2.533; H 0.361 3.853 -2.932; H -0.170 2.403 -3.218; O -2.590 -3.093 -0.944; H -3.319 -2.621 -1.378; H -2.991 -3.889 -0.558; O 3.571 1.290 -1.187; H 4.227 2.000 -1.112; H 3.860 0.566 -0.582; O 0.069 -2.216 2.976; H 0.848 -1.742 2.619; H 0.396 -3.032 3.385; O -2.549 2.695 -1.289; H -2.561 3.019 -0.375; H -1.753 3.102 -1.698; O 1.816 1.568 3.205; H 1.335 1.372 4.025; H 1.346 2.334 2.805; O -1.588 -0.083 3.595; H -1.293 0.416 4.373; H -1.013 -0.880 3.562; O -0.184 -3.264 -2.308; H 0.238 -4.114 -2.110; H -1.073 -3.310 -1.887; O 2.371 -0.018 -3.248; H 2.958 -0.572 -3.784; H 2.953 0.538 -2.677; O 0.444 3.353 1.623; H 0.830 3.126 0.753; H 0.227 4.297 1.597"}, {"species": "[Fe(H₂O)₆]²⁺", "spin": "quintet", "spins_tried": ["quintet"], "ωB97M-V_⟨S²⟩": 6.005, "coordination_number": 6, "shape": "octahedral", "bonds_to_the_centre": [{"donor": "H₂O", "B3LYP-D4_lengths_Å": [2.141, 2.148, 2.154, 2.154, 2.155, 2.157], "ωB97M-V_bond_orders": [0.17, 0.17, 0.16, 0.16, 0.16, 0.16]}], "ωB97M-V_charges_e": {"Fe": 1.45, "H₂O, on average": 0.09}, "ωB97M-V_spin_on_the_centre": 3.8, "most_positive_proton": {"on": "O", "ωB97M-V_charge_e": 0.437, "B3LYP-D4_bond_length_Å": 0.971}, "ωB97M-V_levels_eV": {"highest filled": -8.986, "lowest empty": 0.289}, "ωB97M-V_dipole_D": 6.34, "ωB97M-V_SMD_solvation_energy_kJ_per_mol": -913.9, "B3LYP-D4_zero_point_energy_kJ_per_mol": 380.4, "symmetry_number": 24, "searched": {"relaxations by the learned potential": 264, "constitutions ranked by DFT": 10, "forms that DFT began to relax": 6}, "other_forms": [{"form": "[Fe(H₂O)₅]²⁺", "spin": "quintet", "shape": "trigonal bipyramidal", "donors": {"H₂O": 5}, "free_energy_above_it_with_no_outer_waters_kJ_per_mol": {"ωB97M-V": 20.1, "PBE0-D3(BJ)": 16.0, "r²SCAN-D4": 21.0, "LC-ωPBE-D3(BJ)": 14.2}}], "B3LYP-D4_harmonic_wavenumbers_cm⁻¹": "55 72 82 85 88 98 106 126 128 129 131 134 142 158 174 238 244 281 287 306 310 324 340 341 344 372 385 485 515 527 529 556 559 1568 1571 1576 1576 1581 1585 3748 3752 3753 3756 3757 3758 3823 3827 3829 3831 3832 3833", "B3LYP-D4_atoms_Å": "Fe 0.000 0.000 0.000; O 1.214 1.707 -0.501; O -1.705 0.928 -0.935; O 0.618 -0.842 -1.869; O -0.671 0.820 1.868; O -1.142 -1.809 0.273; O 1.660 -0.880 1.054; H 1.942 1.949 0.095; H 0.768 2.540 -0.724; H -1.738 1.898 -0.978; H -2.593 0.647 -0.661; H 0.641 -1.812 -1.921; H 1.470 -0.537 -2.223; H -1.256 1.594 1.810; H 0.013 1.055 2.517; H -2.111 -1.742 0.265; H -0.925 -2.376 1.030; H 2.333 -0.291 1.433; H 1.470 -1.539 1.741", "its_clusters_with_outer_waters": [{"hydrogen_bonds_given_to_the_outer_waters": 12, "hydrogen_bonds_taken_from_them": 2, "ωB97M-V_charge_on_them_e": 0.67, "B3LYP-D4_bonds_to_the_centre_Å": {"H₂O": [2.131, 2.146, 2.166, 2.175, 2.197, 2.209]}, "ωB97M-V_chemical_potential_less_that_with_no_outer_waters_kJ_per_mol": -25.3}, {"hydrogen_bonds_given_to_the_outer_waters": 11, "hydrogen_bonds_taken_from_them": 3, "ωB97M-V_charge_on_them_e": 0.6, "B3LYP-D4_bonds_to_the_centre_Å": {"H₂O": [2.154, 2.155, 2.157, 2.172, 2.178, 2.193]}, "ωB97M-V_chemical_potential_less_that_with_no_outer_waters_kJ_per_mol": -16.6}, {"hydrogen_bonds_given_to_the_outer_waters": 12, "hydrogen_bonds_taken_from_them": 3, "ωB97M-V_charge_on_them_e": 0.61, "B3LYP-D4_bonds_to_the_centre_Å": {"H₂O": [2.089, 2.152, 2.157, 2.18, 2.237, 2.241]}, "ωB97M-V_chemical_potential_less_that_with_no_outer_waters_kJ_per_mol": -15.1}], "the_first_cluster's_B3LYP-D4_atoms_Å": "Fe 0.000 0.000 0.000; O 0.581 1.889 -0.908; O -2.026 0.387 -0.791; O 0.527 -1.036 -1.828; O -0.648 0.921 1.810; O -0.722 -1.885 0.869; O 2.029 -0.335 0.612; H 1.132 2.440 -0.301; H -0.226 2.423 -1.065; H -2.246 1.346 -0.727; H -2.696 -0.137 -0.295; H 0.723 -1.977 -1.615; H -0.237 -1.068 -2.450; H -0.727 1.906 1.805; H -0.152 0.688 2.632; H -1.709 -1.904 0.877; H -0.397 -2.092 1.778; H 2.396 0.277 1.291; H 2.278 -1.248 0.898; O -1.901 -0.993 -3.120; H -2.102 -0.548 -3.958; H -2.081 -0.335 -2.404; O -0.746 3.653 1.652; H 0.224 3.750 1.486; H -0.956 4.210 2.417; O 2.547 -2.917 1.336; H 3.456 -3.299 1.386; H 2.084 -3.354 0.588; O -3.530 -2.943 -2.009; H -3.067 -3.795 -2.020; H -2.947 -2.326 -2.512; O 0.778 -3.541 -0.699; H 0.076 -3.144 -0.130; H 0.416 -4.369 -1.046; O 2.799 1.393 2.604; H 3.675 1.362 3.016; H 2.166 0.997 3.252; O 0.822 0.150 3.975; H 0.521 0.296 4.885; H 0.796 -0.829 3.820; O 0.648 -2.427 3.178; H 1.424 -2.710 2.628; H 0.440 -3.170 3.765; O -3.387 -1.662 0.385; H -4.172 -1.775 0.941; H -3.535 -2.202 -0.434; O 1.877 3.383 0.994; H 2.290 2.742 1.625; H 2.541 4.066 0.819; O -1.960 3.096 -0.725; H -1.675 3.464 0.144; H -2.458 3.794 -1.176; O 5.100 -3.904 1.580; H 5.672 -3.692 0.825; H 5.141 -4.871 1.651"}], "run_times": ["a search by a learned potential (OrbMol-v2, with a cheap continuum), with single points by B3LYP-D4 in C-PCM water in PySCF, 3 runs (3 to 22 atoms): 18 to 228 s each on 8 vCPUs (AMD EPYC, Intel Xeon).", "relaxation of the likeliest forms by B3LYP-D4 in C-PCM water, in PySCF, 3 runs (19 to 22 atoms): 346 to 1,075 s each on 8 vCPUs (AMD EPYC).", "a search by a learned potential (OrbMol-v2, with a cheap continuum), with single points and forces by B3LYP-D4 in C-PCM water in PySCF, 2 runs (22 atoms): 166 to 222 s each on 8 vCPUs (AMD EPYC).", "relaxation of the likeliest forms by B3LYP-D4 in C-PCM water, in PySCF (3 atoms): 17 s on 4 vCPUs (AMD EPYC).", "vibrations by B3LYP-D4 in C-PCM water, in PySCF, 2 runs (2 to 3 atoms): 5 to 7 s each on 4 vCPUs (AMD EPYC).", "def2-TZVPD single points in PySCF, in four functionals in SMD water, and in ωB97M-V also in C-PCM and a vacuum, 10 runs (2 to 22 atoms): 5 to 854 s each on 4 vCPUs (AMD EPYC).", "vibrations by B3LYP-D4 in C-PCM water, in PySCF, 4 runs (16 to 19 atoms): 232 to 326 s each on 16 vCPUs (AMD EPYC).", "a search of outer waters by a learned potential (OrbMol-v2, with a cheap continuum), 6 runs (55 atoms): 600 to 1,347 s each on 32 vCPUs (AMD EPYC, Intel Xeon).", "relaxation with outer waters by B3LYP-D4 in C-PCM water, in PySCF, 6 runs (55 atoms): 857 to 2,263 s each on 16 vCPUs (AMD EPYC, Intel Xeon).", "vibrations with outer waters by B3LYP-D4 in C-PCM water, in PySCF, 18 runs (55 atoms): 1,480 to 2,462 s each on 32 vCPUs (AMD EPYC, Intel Xeon).", "def2-TZVPD single points in PySCF, in three functionals in SMD water, 6 runs (55 atoms): 1,197 to 1,897 s each on 16 vCPUs (AMD EPYC, Intel Xeon).", "relaxation by B3LYP-D4 in C-PCM water, in PySCF (2 atoms): 17 s on 4 vCPUs (AMD EPYC)."]}